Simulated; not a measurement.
{"formula": "AgAlSnSe4", "space_group": "Imma", "property": "effective masses", "method": {"name": "r²SCAN without spin–orbit coupling or phonons, as the bare bands' conductivity masses, averaged over each edge's carriers at 300 K", "program": "The DFT code and BoltzTraP2 26.3.1"}, "notes": ["A carrier's mass is the harmonic mean over directions.", "The distance to the next band is the least at one k-point, among the states within 0.1 eV of the edge.", "Coordinates of k are in the reciprocal axes of the conventional cell.", "The remaining notes are on the crystal's structure and ground state.", "r²SCAN puts Cu's and Ag's filled d levels too high, so such a compound's gap is typically 0.6 to 1.1 eV too narrow, and can close."], "caution": "Some of these results are doubtful; see the notes after them.", "values": {"electron_mass_mₑ": 0.13, "electron_masses_by_direction_mₑ": {"along a": 0.11, "along c": 0.11, "along b": 0.23}, "electron_density_of_states_mass_mₑ": 0.12, "effective_density_of_conduction_states_at_300_K_per_cm3": 1e+18, "conduction_bottom_at": "Γ", "distance_to_the_next_conduction_band_eV": 0.36, "hole_mass_mₑ": 0.61, "hole_masses_by_direction_mₑ": {"along c": 0.55, "along a": 0.58, "along b": 0.74}, "hole_density_of_states_mass_mₑ": 4.0, "effective_density_of_valence_states_at_300_K_per_cm3": 2e+20, "valence_top_at": "near k = (0.25, 0.2, 0.44)", "distance_to_the_next_valence_band_eV": 0.0}, "structure": {"cell": {"a": 7.698, "b": 7.951, "c": 11.026}, "sites": [["Ag", "4e", 0, 0.25, 0.6412], ["Al", "4c", 0.25, 0.25, 0.25], ["Sn", "4a", 0, 0, 0], ["Se", "8h", 0, 0.032, 0.2444], ["Se", "8i", 0.2415, 0.25, 0.014]], "relaxed_in": "r²SCAN", "starting_structure": "a calculated one from the Alexandria database"}, "ground_state": {"method": "r²SCAN", "program": "dft", "energy_above_hull_meV_per_atom": 33, "magnetic_order": "none"}, "notes_on_the_results": {"notes": ["The gap of these bands, 0.30 eV, is well under HSE06's with spin–orbit coupling, 0.61, so a light band's mass is probably too light.", "The remaining notes are on the crystal's structure and ground state.", "Another structure of this formula, one from the Materials Project in space group I-4, lies 29 meV per atom below the crystal."], "on_the_method": {"known_error": "These bands' gap is far from HSE06's, which our tests don't cover, and a light band's mass can then be off by a factor of two or more."}}, "run_times": {"this_property": ["r²SCAN single point with band energies, 6 runs (14 atoms, 4×4×4 k-mesh): from 13 s (bands at 263 k-points) to 41 s (bands at 243 k-points) on 16 vCPUs, summing to 2.9 min.", "r²SCAN single point with band energies (14 atoms, 4×4×4 k-mesh, bands at 1 k-point): 24 s on 4 vCPUs (Intel Xeon).", "BoltzTraP2, band interpolation and Boltzmann transport (14 atoms, 7 bands, 737 irreducible k-points): 28 s on 4 vCPUs (AMD EPYC).", "Together these used 50 vCPU-minutes."]}}